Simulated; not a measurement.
{"formula": "CeTiGe", "space_group": "I4/mmm", "property": "magnetic ground state among collinear orders", "method": {"name": "r²SCAN", "program": "dft", "known_error": "On compounds of Ce, Yb and the actinides in our tests, it told rightly whether a magnet has a net moment or is an antiferromagnet in 29 of 41, and gave moments to 30 of 43 that have no magnetic order."}, "notes": ["The moments are spins alone, and a site's is that within a sphere whose radius is about 0.4 of its atom's shortest bond.", "The polarisation is averaged over about 0.1 eV.", "r²SCAN leaves the 4f electron of trivalent Ce at the Fermi level, which can make an insulator a metal. A partly filled 4f shell has several states in r²SCAN, and a calculation can end in one that is up to 0.1 eV per atom above the lowest.", "r²SCAN can give a metal moments that are too large, or that the real one lacks, and can choose the wrong order.", "The moment on Ce is the spin alone, without the orbital moment, which opposes the spin and is usually larger."], "caution": "Some of these results are doubtful; see the notes after them.", "values": {"magnetic_order": "ferromagnetic", "kind_of_order_is_decided_in_this_method": true, "net_moment_μB_per_formula_unit": 3.03, "magnetisation_T": 0.51, "site_moments_μB": {"Ce": 1.16, "Ti": 1.08, "Ge": -0.1}, "spin_polarisation_at_fermi_level_percent": 66, "list_of_orders": [{"order": "parallel spins", "energy_meV_per_magnetic_atom": 0}, {"order": "spins opposed in none of the Ti–Ti pairs at 2.95 Å, all of the Ce–Ce pairs at 3.83 Å and half of the Ce–Ti pairs at 3.43 Å (0.6 to 1.1 μB on Ce)", "energy_meV_per_magnetic_atom": 44}, {"order": "spins opposed in none of the Ti–Ti pairs at 2.95 Å, all of the Ce–Ce pairs at 3.83 Å and none of the Ce–Ti pairs at 3.43 Å", "energy_meV_per_magnetic_atom": 47}, {"order": "Ce opposed to Ti (spins opposed in none of the Ti–Ti pairs at 2.95 Å, none of the Ce–Ce pairs at 3.83 Å and all of the Ce–Ti pairs at 3.43 Å) (0.9 μB on Ce)", "energy_meV_per_magnetic_atom": 95}, {"order": "spins opposed in all of the Ti–Ti pairs at 2.95 Å, none of the Ce–Ce pairs at 3.83 Å and half of the Ce–Ti pairs at 3.43 Å (0.6 μB on Ti)", "energy_meV_per_magnetic_atom": 133}]}, "structure": {"cell": {"a": 4.17, "c": 15.804}, "sites": [["Ce", "4e", 0, 0, 0.1726], ["Ti", "4c", 0, 0.5, 0], ["Ge", "4e", 0, 0, 0.3837]], "relaxed_in": "r²SCAN", "starting_structure": "a calculated one from the Materials Project"}, "measured": ["Measurements find no magnetic order, down to 2 K, by magnetisation and specific heat (Chevalier et al., Journal of Physics: Condensed Matter, 2010)."], "ground_state": {"method": "r²SCAN", "program": "dft", "energy_above_hull_meV_per_atom": 0}, "notes_on_the_results": {"notes": ["By their coarse meshes of k-points, the list's energies can be several meV off.", "This is the lowest state found from 12 collinear starts. The list's distances and energies, per Ce or Ti atom, are from rougher runs with fewer k-points, on the structure relaxed from parallel spins. The list leaves out further states, from +73 up."]}}